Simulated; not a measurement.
{"formula": "Ca2Pd6P3", "space_group": "P-62m", "property": "relaxed structure and formation energy", "method": {"name": "r²SCAN", "program": "dft", "known_error": "On compounds other than oxides and halides in our tests, it missed measured formation enthalpies by 0.06 eV per atom and volumes by 1.6% on average. Its competing phases and elements may have used any of our builds. Put on one zero, their energies agreed within 0.13 meV per atom in nine of ten, but about one magnetic run in fifty ended in another state."}, "notes": ["A learned potential took the relaxation's first steps, and DFT finished it. No distortion of lower symmetry was looked for, except any that an order of spins or orbitals brings, so the crystal may be unstable against one.", "The hull is built from a list of measured and predicted phases of these elements, in the same method. Most of those were relaxed by a learned potential and then loosely by DFT, which in a few left the potential's cell as it was.", "In our tests the cohesive energies of 22 transition metals missed by 0.4 eV per atom on average, and a compound carries its elements' errors in proportion.", "The states at the Fermi level are averaged over about 0.1 eV.", "A label such as Pd1 counts that element's sites, in the structure's order.", "The formation energy is relative to fcc Ca, fcc Pd (ferromagnetic in r²SCAN, unlike the real metal; the moments lower that metal by about 10 meV per Pd atom) and black P (measured enthalpies usually start from red P or else from white P, which lies higher).", "Our list of phases has no other structure of this formula, so none was compared."], "structure": {"cell": {"a": 7.188, "c": 4.229}, "sites": [["Ca", "2c", "1/3", "2/3", 0], ["Pd", "3f", 0.2179, 0, 0], ["Pd", "3g", 0.6966, 0, 0.5], ["P", "3g", 0.3666, 0, 0.5]], "relaxed_in": "r²SCAN", "before_relaxation": {"source": "a calculated one from the Open Quantum Materials Database", "space_group": "P-62m", "cell": {"a": 7.25, "c": 4.253}, "sites": [["Ca", "2c", "1/3", "2/3", 0], ["Pd", "3f", 0.2183, 0, 0], ["Pd", "3g", 0.6952, 0, 0.5], ["P", "3g", 0.3663, 0, 0.5]]}}, "values": {"formation_energy_eV_per_atom": -0.859, "energy_above_hull_meV_per_atom": 14, "cohesive_energy_eV_per_atom": 4.4, "band_gap_eV": 0.0, "states_at_fermi_level_per_eV_per_atom": 0.24, "unenhanced_sommerfeld_coefficient_mJ_per_K2_per_mol_of_atoms": 0.57, "density_g_per_cm3": 7.12, "volume_Å3_per_atom": 17.2, "magnetic_order": "none", "dimensions_of_bonding": 3, "is_polar": false, "nearest_neighbours_Å": {"Pd–P": 2.37, "Ca–Pd": 2.9}, "neighbours": {"Ca": "9 Pd (3 at 2.90 and 6 at 3.28 Å) and 6 P at 3.11 Å [CaP₆ trigonal prism]", "Pd1": "2 P at 2.37 Å (126° apart), 6 Pd (2 at 2.71 and 4 at 2.87 Å) and 2 Ca at 2.90 Å", "Pd2": "3 P (1 at 2.37 and 2 at 2.44 Å), 4 Pd at 2.87 Å and 4 Ca at 3.28 Å [distorted PdP₃ trigonal plane]", "P": "5 Pd (3 at 2.37 and 2 at 2.44 Å) and 4 Ca at 3.11 Å"}, "lowest_mixture_of_other_formulas": [{"formula": "CaPd4P2", "space_group": "Pnma", "share_of_atoms": 0.424, "formation_energy_eV_per_atom": -0.822, "structure_is_by_analogy": true}, {"formula": "CaPd3P", "space_group": "Aea2", "share_of_atoms": 0.303, "formation_energy_eV_per_atom": -0.852, "structure_is_from": "OQMD"}, {"formula": "Ca2Pd4P3", "space_group": "I-4m2", "share_of_atoms": 0.273, "formation_energy_eV_per_atom": -0.978, "structure_is_by_analogy": true}], "energy_above_that_mixture_meV_per_atom": 14}, "notes_on_the_results": {"notes": ["Through its 6 P, Ca shares faces with 2 Ca, edges with 3 Ca and 9 Pd, and corners with 6 Ca (Ca–P–Ca 144°) and 12 Pd. Through its 2 P, Pd1 shares edges with 2 Ca, and corners with 4 Ca and 8 Pd (Pd–P–Pd 73 to 126°). Through its 3 P, Pd2 shares edges with 4 Ca, and corners with 4 Ca and 12 Pd (Pd–P–Pd 73 to 129°).", "The relaxed crystal is itself among the listed phases, one from OQMD.", "No lower state came from starting with parallel spins."]}, "run_times": {"relaxation_and_ground_state": ["The learned potential PET-MAD, first guess at the structure, which DFT may not use (11 atoms): 14 s on 4 vCPUs (AMD EPYC).", "r²SCAN single point, 5 runs (11 atoms): from 13 s (225 k-points, light settings) to 28 s (588 k-points) on 4 vCPUs (AMD EPYC), summing to 98 s.", "r²SCAN relaxation (11 atoms, 225 k-points, 6 steps): 26 s on 4 vCPUs (AMD EPYC).", "r²SCAN single point with band energies (11 atoms, 324 k-points, bands at 120 k-points): 15 s on 16 vCPUs (AMD EPYC).", "Together these used 13 vCPU-minutes."]}}